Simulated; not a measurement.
{"formula": "HoAu2Si2", "space_group": "I4/mmm", "property": "optical response and colour of a metal", "method": {"name": "r²SCAN", "program": "our DFT code", "known_error": "In our tests on 21 metals, its reflectance near 633 nm missed the measured one by 4 percentage points in the median, but by 19 to 28 in copper, TiN and AuAl₂, and in an earlier test by 38 in VN."}, "notes": ["The spectrum is that of independent particles, without local fields or spin–orbit coupling. The free electrons' damping isn't calculated, but taken as 0.1 eV. The transitions between bands are smeared by 0.1 eV, and their lifetimes, which would smooth peaks and dips, are left out.", "A reflectance is a flat surface's at normal incidence, and the colour is that of its mirror reflection in daylight. They and ε are means over polarisations. The film is free-standing and has that mean ε, and the sunlight is AM1.5G. The sphere is far smaller than the wavelength, and a value for a range is a mean over photon energy. The dip is the lowest clear local minimum from 390 to 750 nm, and its place is only rough.", "r²SCAN puts the filled d bands of Au too high, so any transitions from them begin too low, in a true metal by some tenths of an eV. The 4f electrons of Ho are held in the core, so every transition from or to them is missing.", "The lowest plasmon is taken as the first energy at which ε₁ rises through zero with an ε₂ under 2, or under 5 if that zero is sharp. The strongest peak of energy loss can lie far higher. Over 8 eV ε₁ often grazes zero, so the plasmon can be many eV wide, and another zero could have counted. Its energy hasn't been tested against measurement.", "The remaining notes are on the crystal's structure and ground state.", "Ho is calculated as trivalent, with its 4f electrons held in the core, so their moment and levels are left out. Its PAW file is pslibrary's, regenerated with an added f projector that was set by agreement with VASP.", "The ground state's values with spin–orbit coupling are our DFT code's without it, plus the changes that VASP finds in r²SCAN, since our DFT code can't add it with our PAW files that hold 4f electrons in the core."], "structure": {"cell": {"a": 4.233, "c": 10.156}, "sites": [["Ho", "2a", 0, 0, 0], ["Au", "4d", 0, 0.5, 0.25], ["Si", "4e", 0, 0, 0.3878]], "relaxed_in": "r²SCAN", "starting_structure": "a calculated one from the Materials Project"}, "values": {"unscreened_plasma_energy_of_free_electrons_eV": 5.04, "least_unscreened_plasma_energy_over_polarisations_eV": 4.96, "polarisation_of_plasmon_and_onset": "none, as they are those of the mean ε", "lowest_plasmon_eV": 15.49, "interband_onset_eV": null, "reflectance_percent": {"450 nm": 50, "550 nm": 50, "633 nm": 47, "650 nm": 47}, "permittivity_at_633_nm": {"ε1": 4.6, "ε2": 16}, "dip_in_reflectance": {"wavelength_nm": 630, "reflectance_percent": 47}, "interband_ε2": {"0.5 eV": 5.5, "0.75 eV": 27, "1 eV": 29, "1.25 eV": 27, "1.5 eV": 22, "2 eV": 16, "3 eV": 18, "5 eV": 7.2}, "colour_CIELAB": {"L*": 75, "a*": -1, "b*": -2, "C*": 2}, "sunlight_absorbed_by_an_opaque_piece_percent": 45, "daylight_through_a_10_nm_film_percent": 24, "width_of_hyperbolic_range_eV": 0.0, "absorption_of_a_small_sphere_in_water_um2_per_um3": {"400 to 700 nm": 13, "700 to 1350 nm": 6.1}, "mean_interband_ε2_from_800_to_2500_nm": 24}, "ground_state": {"method": "r²SCAN", "program": "our DFT code", "energy_above_hull_meV_per_atom": 14, "magnetic_order_without_4f_moments": "none"}, "notes_on_the_results": {"notes": ["The free electrons' plasma energy is 5.04 eV (5.1 across c and 5.0 along c). The mean ε₁ first rises through zero at 1.72 eV, but with an ε₂ of 17 that is too damped to count as a plasmon. The lowest zero that is sharp, or has little loss, is the plasmon at 15.49 eV.", "Up to 8 eV, the mean ε₂ of the transitions between bands has local peaks of 30 at 0.9 eV and 19 at 2.4 eV. It is already over 1 at 0.3 eV, the lowest energy that is looked at, so no onset is given. A clear window, in which it stays under 1 just above the plasmon, is looked for only where the plasmon lies under 5 eV.", "At 633 nm, by axis, ε is 7.5 + 16i across c and −1.1 + 16i along c. Depending on the polarisation, it reflects 44% across c and 52% along c, a contrast of 7 points by the unrounded values.", "The absorption of a small sphere of it in water has no strong, clear peak between 0.5 and 5 eV, but rises to 71 μm² per μm³ by 5 eV. The sphere's plasmon needs ε₁ near −3.5 and a small ε₂.", "From 3.04 eV to 3.55 eV, ε₁ is negative for one polarisation and positive for another, and that is the widest of several such stretches. But to count as hyperbolic it has to be larger in size than ε₂ in both, and no such range is 0.05 eV wide. Within that stretch it comes nearest at 3.24 eV, where ε is −3.1 + 19i across c and 0.68 + 13i along c."]}, "run_times": {"this_property": ["Our DFT code, r²SCAN single point with independent-particle optics (5 atoms, 600 k-points, 33 empty bands): 2.7 min on 4 vCPUs (Intel Xeon)."]}}